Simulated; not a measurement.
{"material": "amorphous SiO₂/largely crystalline HfO₂ with an oxide layer of 75% Dy and 25% Ce", "family": "dipole layers between amorphous silica and largely crystalline hafnia", "design": {"dopant": "Ce", "codopant": "Dy", "share": 75}, "added_cations_1e14_per_cm2": {"Ce": 1.81, "Dy": 5.44}, "method": "Learned potentials made this structure. NEP89 quenched the two films, and PET-MAD relaxed them, and then, with every mass set to 25 u, melted the middle of the stack at 5000 K, held it at 3200 K for 4.5 ps, cooled it to 1400 K in 9 ps and then to 100 K, and relaxed it. r²SCAN in our DFT code at 500 eV (PAW, Γ point, dipole correction) then relaxed it for up to 12 steps, towards 0.12 eV/Å. Atoms tagged 0 stayed where the potentials put them, and those tagged 2 moved as one body. The undoped stacks' and crystalline oxides' values were calculated beforehand in our DFT code, with the same PAW files. A threshold shift is the vacuum step of a blank, which is the same stack with a layer of HfO₂, less this stack's. The learned potential is poor for open 4f shells, so it melted Y in place of Dy, and only the DFT relaxation tells the two apart. There Dy is trivalent, with its 4f electrons held in the core, so their levels are left out of the gap.", "check_against_measurements": "This method missed its check: for six elements, differences between mean shifts were 0.32 V off, where 0.25 was allowed and predicting no change gives 0.44. That supports a large change's direction, and not its size. The other quantities are unchecked. No measured shift was compared for Ce. Measured with Dy alone, in other stacks: about −0.25 V from a 1 nm cap, of which an unknown share reached the interface (Van Elshocht et al., Journal of Vacuum Science and Technology B 27, 209, 2009).", "limits": "There is no silicon channel, gate metal or fixed charge, and the layer was put at the interface by hand. The potentials have no explicit long-range electrostatics. PET-MAD's energies favour large dipoles more than r²SCAN's do, so it probably exaggerates differences between layers. The slab's free faces can set its gap. The melt's height is fixed by an assumed volume for each oxide, which the added thickness mostly repeats.", "note": "This is one small glass. Its step scatters from glass to glass by 0.6 to 1.2 V, depending on the layer, so only the mean of many is a prediction. A state's shares are as our DFT code divides it among the atoms, and another division would give other shares.", "caution": "Some of these results are doubtful; see the notes after them.", "zero_of_the_shifts": "The blank only adds HfO₂ to HfO₂, which should shift nothing, yet its vacuum step lies 0.26 ± 0.05 V from that of the stack with no layer, for an unknown cause. So the zero of these shifts is unsure by about that much, and those from the blank were mostly more negative than the measured ones.", "threshold_shift_of_all_cells_V": {"mean": -0.515, "standard_error": 0.065, "cells": 123, "mean_from_the_stack_with_no_layer": -0.246}, "r2SCAN": {"vacuum_step_hafnia_less_silica_eV": -0.81, "slab_gap_eV": 1.767, "highest_filled_state_shares": {"Si": 0.0, "O": 0.96, "Hf": 0.04, "Dy": 0.0, "Ce": 0.0}, "lowest_empty_state_shares": {"Si": 0.0, "O": 0.04, "Hf": 0.0, "Dy": 0.0, "Ce": 0.96}, "threshold_shift_V": -1.282, "largest_force_left_eV_per_angstrom": 1.191, "dopants": {"Ce": {"effective_coordination_number": 4.37, "oxygen_bond_angstrom": 2.206, "share_of_its_oxygens_on_Si": 0.58, "share_of_its_oxygens_on_Hf": 0.33}, "Dy": {"effective_coordination_number": 5.38, "oxygen_bond_angstrom": 2.265, "share_of_its_oxygens_on_Si": 0.57, "share_of_its_oxygens_on_Hf": 0.5}}, "Si_O_Si_bridges": 38, "oxygens_on_one_Si": 20, "O_O_bonds": 0}, "structure_from_the_learned_potentials": {"cell_angstrom": [10.5, 10.5, 29.0], "elements": "Si O Si Si Si O O O O Si O O Si O O O O O Si O O Si O O Si Si O Si O Si O O O O Si O O Si O Si O O O Si Si O Si Si Si O Si O O O Si O O O O O O O O Si O O O O O Si O O O Hf Hf Hf Hf Hf Hf O Hf O Hf O O O O O Hf Hf O O O O Hf O O O Hf O O O O O Hf O O O O Hf Hf Hf Hf O O O O O O O O Hf O Hf O O O Hf O O O O Hf O O O O Hf O Hf O O Hf O O O O O O O Dy Ce Dy Dy O O Dy Dy O O O O Dy O Ce", "tags": "111101100011101111100011001001100010010001111001001111000110010000110111121221211111212122211222211112121211212212112211112112211122112222221222111111111111111111111", "positions_angstrom": [[9.474, 1.334, 14.62], [7.228, 0.518, 12.218], [5.029, 9.728, 8.876], [2.68, 7.88, 9.19], [8.864, 7.868, 6.212], [10.304, 3.177, 12.027], [2.368, 7.723, 10.727], [5.533, 2.681, 6.55], [7.373, 4.471, 5.91], [2.384, 2.802, 8.765], [5.578, 10.364, 10.242], [9.141, 4.159, 10.087], [3.001, 4.052, 13.105], [10.433, 10.126, 8.44], [5.321, 9.138, 12.622], [8.867, 1.12, 9.727], [0.154, 2.515, 15.015], [3.192, 1.789, 9.758], [7.419, 7.72, 9.097], [9.747, 3.645, 5.261], [7.304, 3.575, 8.354], [9.928, 2.061, 5.641], [2.349, 5.53, 12.979], [1.333, 4.359, 16.368], [4.35, 5.27, 8.67], [6.373, 3.944, 7.06], [3.488, 9.282, 8.996], [0.784, 9.171, 7.428], [3.167, 4.187, 8.55], [0.9, 6.23, 12.59], [0.541, 5.57, 11.146], [6.188, 0.344, 5.531], [8.029, 0.079, 7.376], [1.421, 7.861, 8.114], [0.177, 4.032, 10.73], [2.064, 2.247, 7.302], [4.922, 0.519, 7.883], [5.972, 3.21, 17.397], [10.311, 8.581, 6.291], [8.949, 4.845, 6.042], [3.718, 6.763, 8.749], [0.872, 7.879, 12.713], [8.396, 2.431, 13.913], [8.353, 4.756, 8.821], [5.617, 4.871, 11.643], [1.906, 10.106, 6.745], [2.13, 1.106, 6.168], [5.754, 10.488, 11.816], [5.07, 1.144, 6.383], [5.334, 5.141, 7.401], [3.149, 1.547, 11.376], [8.094, 8.433, 10.353], [4.668, 1.264, 12.116], [7.495, 6.057, 9.286], [7.746, 10.481, 5.77], [3.649, 1.097, 5.585], [9.071, 6.394, 5.537], [5.008, 4.864, 10.136], [6.765, 3.749, 11.857], [9.815, 1.931, 7.27], [0.899, 1.515, 5.17], [4.759, 5.986, 16.938], [9.45, 4.824, 7.599], [9.256, 0.728, 8.209], [8.181, 7.773, 7.697], [7.981, 8.925, 5.331], [2.755, 3.264, 14.507], [4.506, 2.8, 17.89], [8.751, 1.072, 5.053], [1.63, 2.933, 15.683], [5.978, 8.414, 8.675], [1.039, 3.291, 9.581], [1.813, 7.005, 16.237], [6.959, 9.188, 23.518], [4.701, 5.69, 18.934], [8.709, 6.604, 22.419], [5.207, 1.352, 22.416], [3.698, 2.819, 19.775], [5.207, 6.602, 22.42], [6.234, 3.764, 15.902], [6.907, 3.027, 20.061], [5.244, 1.627, 20.332], [6.66, 7.523, 13.511], [5.869, 7.68, 15.364], [1.706, 10.483, 23.887], [8.6, 4.08, 19.933], [10.462, 5.196, 21.939], [0.216, 4.438, 18.778], [10.458, 9.191, 23.518], [1.707, 6.602, 22.423], [10.455, 10.445, 21.934], [1.372, 9.582, 19.653], [1.803, 2.05, 20.174], [3.456, 10.44, 21.932], [10.458, 3.939, 23.52], [6.959, 2.466, 22.128], [1.706, 2.789, 23.944], [5.146, 4.152, 20.294], [8.923, 5.586, 18.645], [5.945, 6.384, 12.047], [8.742, 6.877, 20.323], [8.709, 8.04, 23.945], [0.552, 9.616, 16.726], [5.207, 10.481, 23.889], [7.09, 8.302, 19.626], [10.459, 7.721, 22.128], [7.042, 2.217, 18.119], [2.965, 4.65, 18.99], [8.706, 10.482, 23.893], [6.684, 5.953, 16.319], [8.709, 1.353, 22.418], [3.458, 9.189, 23.517], [10.436, 8.172, 19.98], [1.708, 8.042, 23.947], [5.164, 7.318, 20.15], [7.393, 5.791, 14.416], [6.96, 10.439, 21.933], [3.457, 7.715, 22.131], [2.66, 8.858, 14.636], [8.901, 9.308, 19.447], [10.471, 6.954, 18.339], [3.142, 8.543, 19.822], [10.458, 2.473, 22.125], [1.548, 0.287, 17.88], [5.536, 1.03, 15.15], [6.959, 7.715, 22.129], [8.705, 5.231, 23.89], [1.594, 5.688, 17.842], [8.571, 1.641, 20.316], [1.731, 7.154, 20.394], [5.208, 2.789, 23.942], [3.454, 5.188, 21.937], [10.325, 2.745, 19.83], [3.339, 9.689, 18.093], [6.956, 5.189, 21.934], [3.457, 2.466, 22.129], [5.206, 5.23, 23.892], [3.457, 3.937, 23.52], [8.71, 2.79, 23.946], [1.705, 1.354, 22.414], [3.199, 7.142, 18.415], [5.208, 8.04, 23.943], [6.958, 3.937, 23.518], [1.708, 5.232, 23.899], [8.657, 5.164, 16.692], [2.121, 1.745, 16.64], [2.302, 0.264, 11.767], [10.007, 0.228, 13.574], [2.631, 2.989, 11.945], [10.372, 1.396, 18.4], [3.844, 8.115, 16.41], [5.994, 2.366, 14.013], [9.225, 4.446, 14.71], [8.298, 0.41, 18.006], [6.487, 9.667, 18.5], [8.778, 0.766, 15.937], [8.375, 2.375, 11.427], [2.959, 8.867, 12.412], [10.443, 5.907, 13.854], [6.46, 4.589, 18.264], [7.317, 6.985, 18.095], [4.605, 4.296, 12.898], [9.21, 9.476, 11.866], [8.404, 8.318, 13.383], [0.629, 8.3, 15.059]]}, "structure_after_r2SCAN": {"cell_angstrom": [10.5, 10.5, 29.0], "elements": "Si O Si Si Si O O O O Si O O Si O O O O O Si O O Si O O Si Si O Si O Si O O O O Si O O Si O Si O O O Si Si O Si Si Si O Si O O O Si O O O O O O O O Si O O O O O Si O O O Hf Hf Hf Hf Hf Hf O Hf O Hf O O O O O Hf Hf O O O O Hf O O O Hf O O O O O Hf O O O O Hf Hf Hf Hf O O O O O O O O Hf O Hf O O O Hf O O O O Hf O O O O Hf O Hf O O Hf O O O O O O O Dy Ce Dy Dy O O Dy Dy O O O O Dy O Ce", "tags": "111101100011101111100011001001100010010001111001001111000110010000110111121221211111212122211222211112121211212212112211112112211122112222221222111111111111111111111", "positions_angstrom": [[9.28, 1.541, 14.25], [6.881, 0.962, 12.294], [5.036, 9.779, 8.937], [2.668, 7.83, 9.225], [8.864, 7.868, 6.212], [10.285, 3.633, 12.099], [2.344, 7.519, 10.758], [5.533, 2.681, 6.55], [7.373, 4.471, 5.91], [2.384, 2.802, 8.765], [5.666, 10.595, 10.169], [9.122, 4.1, 10.027], [2.902, 4.264, 12.94], [10.433, 10.126, 8.44], [5.29, 9.268, 12.407], [8.906, 1.06, 9.754], [0.144, 2.395, 14.728], [3.15, 1.763, 9.735], [7.408, 7.722, 9.099], [9.747, 3.645, 5.261], [7.304, 3.575, 8.354], [9.928, 2.061, 5.641], [2.322, 5.73, 12.616], [0.792, 4.564, 15.859], [4.35, 5.27, 8.67], [6.373, 3.944, 7.06], [3.511, 9.264, 9.291], [0.784, 9.171, 7.428], [3.167, 4.187, 8.55], [1.016, 6.607, 12.025], [0.489, 5.788, 10.699], [6.188, 0.344, 5.531], [8.029, 0.079, 7.376], [1.421, 7.861, 8.114], [0.164, 4.193, 10.641], [2.064, 2.247, 7.302], [4.922, 0.519, 7.883], [5.765, 3.384, 16.783], [10.311, 8.581, 6.291], [8.949, 4.845, 6.042], [3.718, 6.763, 8.749], [0.766, 8.277, 12.243], [8.284, 2.816, 13.83], [8.337, 4.763, 8.804], [5.629, 5.016, 11.574], [1.906, 10.106, 6.745], [2.13, 1.106, 6.168], [5.617, 10.702, 11.75], [5.07, 1.144, 6.383], [5.334, 5.141, 7.401], [2.872, 1.626, 11.339], [8.076, 8.426, 10.361], [4.308, 1.196, 12.126], [7.492, 6.063, 9.281], [7.746, 10.481, 5.77], [3.649, 1.097, 5.585], [9.071, 6.394, 5.537], [5.03, 4.874, 10.086], [6.764, 3.887, 11.82], [9.815, 1.931, 7.27], [0.899, 1.515, 5.17], [4.584, 6.242, 16.397], [9.45, 4.824, 7.599], [9.256, 0.728, 8.209], [8.181, 7.773, 7.697], [7.981, 8.925, 5.331], [2.623, 3.55, 14.38], [4.274, 3.238, 17.35], [8.751, 1.072, 5.053], [1.433, 3.128, 15.468], [5.967, 8.457, 8.726], [1.034, 3.282, 9.603], [1.502, 7.117, 15.8], [6.511, 9.276, 22.931], [4.326, 5.718, 18.326], [8.261, 6.692, 21.832], [4.758, 1.44, 21.83], [3.28, 2.923, 19.132], [4.758, 6.69, 21.834], [6.042, 4.19, 15.39], [6.478, 3.141, 19.492], [4.802, 1.725, 19.711], [6.86, 7.842, 13.13], [5.83, 7.92, 14.846], [1.257, 10.571, 23.301], [8.22, 4.125, 19.505], [10.014, 5.283, 21.353], [-0.176, 4.547, 18.325], [10.01, 9.279, 22.932], [1.258, 6.69, 21.837], [10.006, 10.533, 21.348], [0.958, 9.652, 19.13], [1.377, 2.07, 19.582], [3.007, 10.528, 21.346], [10.01, 4.027, 22.934], [6.51, 2.553, 21.542], [1.257, 2.877, 23.358], [4.71, 4.24, 19.75], [8.505, 5.618, 18.182], [5.967, 6.546, 11.857], [8.305, 6.989, 19.779], [8.26, 8.128, 23.359], [0.504, 9.876, 16.099], [4.758, 10.569, 23.303], [6.684, 8.404, 19.053], [10.01, 7.809, 21.542], [6.791, 2.387, 17.551], [2.543, 4.76, 18.417], [8.257, 10.569, 23.307], [6.553, 6.21, 15.792], [8.26, 1.441, 21.832], [3.01, 9.276, 22.93], [9.979, 8.303, 19.426], [1.259, 8.13, 23.36], [4.791, 7.345, 19.587], [7.606, 6.18, 14.025], [6.511, 10.526, 21.346], [3.008, 7.803, 21.545], [2.543, 8.9, 14.219], [8.457, 9.437, 18.87], [10.011, 7.117, 17.787], [2.734, 8.61, 19.315], [10.009, 2.561, 21.539], [1.207, 0.463, 17.5], [5.489, 1.741, 15.447], [6.51, 7.803, 21.543], [8.256, 5.319, 23.304], [1.158, 5.901, 17.453], [8.126, 1.694, 19.743], [1.27, 7.18, 19.77], [4.759, 2.877, 23.356], [3.005, 5.276, 21.35], [9.88, 2.788, 19.271], [3.014, 9.837, 17.704], [6.507, 5.277, 21.348], [3.008, 2.554, 21.543], [4.757, 5.318, 23.306], [3.008, 4.025, 22.934], [8.261, 2.878, 23.36], [1.256, 1.442, 21.828], [2.865, 7.241, 17.886], [4.76, 8.128, 23.357], [6.509, 4.025, 22.932], [1.259, 5.32, 23.313], [8.443, 5.258, 16.239], [1.944, 2.165, 16.655], [1.887, 0.4, 11.614], [9.602, 0.872, 12.783], [2.515, 3.111, 11.863], [9.92, 1.444, 17.825], [3.675, 8.293, 16.01], [5.898, 2.6, 13.785], [9.387, 4.736, 14.326], [7.833, 0.485, 17.367], [6.032, 9.683, 17.845], [8.572, 0.617, 15.339], [8.454, 2.42, 11.481], [2.961, 9.108, 12.16], [10.496, 6.296, 13.303], [6.257, 4.735, 17.814], [7.082, 7.157, 17.541], [4.531, 4.446, 12.752], [9.538, 9.591, 11.443], [8.644, 8.719, 13.217], [0.352, 8.352, 14.613]]}, "notes_on_the_results": {"known_limit": "Where our DFT code holds a lanthanide's 4f shell in the core, it uses pslibrary's PAW files with an added f projector. That projector was set by agreement with VASP, so a repeat in VASP isn't wholly independent. "}, "run_times": ["melt and quench of 2 cells with the learned potential PET-MAD, 64 runs (165 atoms): 2,135 to 6,013 s each on 4 vCPUs (AMD EPYC, Intel Xeon).", "r²SCAN relaxation in our DFT code, 128 runs (165 atoms): 300 to 4,334 s each on 16 vCPUs (AMD EPYC, Intel Xeon).", "HSE06 single point in our DFT code, 4 runs (165 atoms): 596 to 1,143 s each on 16 vCPUs (AMD EPYC, Intel Xeon)."]}